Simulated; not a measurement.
{"formula": "AgAu9Sn2", "space_group": "P-1", "property": "electric field gradients and quadrupole couplings", "method": {"name": "r²SCAN", "program": "dft", "known_error": "These runs use's own PAW data, which differ from the ground state's."}, "notes": ["The gradients are for atoms at rest. Vzz is the tensor's principal value of largest size. A coupling is the size of eQVzz/h, for the isotope's tabulated quadrupole moment Q (Stone, IAEA, INDC(NDS)-0833, 2021). A site's number counts its element's sites in the structure's order.", "Spin–orbit coupling is left out, which can move the gradients at and beside Au and Sn. In our tests it moved some heavy elements' by next to nothing, and Bi's in Bi₂Se₃ by over half."], "caution": "Some of these results are doubtful; see the notes after them.", "values": {"sites": {"Ag": {"Vzz_1e21_V_per_m2": -9.22, "asymmetry": 0.4}, "Au1": {"Vzz_1e21_V_per_m2": 22.2, "asymmetry": 0.51, "Vzz_axis": "at 54° to its shortest bond (to Ag)", "isotope": "197Au", "quadrupole_coupling_size_MHz": 293, "highest_NQR_line_MHz": 153}, "Au2": {"Vzz_1e21_V_per_m2": -16.0, "asymmetry": 0.46, "Vzz_axis": "at 46° to its shortest bond (to Au)", "isotope": "197Au", "quadrupole_coupling_size_MHz": 212, "highest_NQR_line_MHz": 110}, "Au3": {"Vzz_1e21_V_per_m2": 18.0, "asymmetry": 0.47, "Vzz_axis": "at 67° to its shortest bond (to Au)", "isotope": "197Au", "quadrupole_coupling_size_MHz": 239, "highest_NQR_line_MHz": 124}, "Au4": {"Vzz_1e21_V_per_m2": 12.9, "asymmetry": 0.61, "Vzz_axis": "at 39° to its shortest bond (to Sn)", "isotope": "197Au", "quadrupole_coupling_size_MHz": 170, "highest_NQR_line_MHz": 90.2}, "Au5": {"Vzz_1e21_V_per_m2": -15.3, "asymmetry": 0.9, "Vzz_axis": "towards a neighbouring Au", "isotope": "197Au", "quadrupole_coupling_size_MHz": 203, "highest_NQR_line_MHz": 114}, "Sn": {"Vzz_1e21_V_per_m2": 13.6, "asymmetry": 0.92}}}, "structure": {"cell": {"a": 5.455, "b": 6.85, "c": 7.326, "alpha": 67.15, "beta": 85.86, "gamma": 76.98}, "sites": [["Ag", "1a", 0, 0, 0], ["Au", "1d", 0.5, 0, 0], ["Au", "2i", 0.1383, 0.4067, 0.828], ["Au", "2i", 0.2018, 0.194, 0.2363], ["Au", "2i", 0.2239, 0.7715, 0.5062], ["Au", "2i", 0.2832, 0.0998, 0.6346], ["Sn", "2i", 0.3707, 0.5437, 0.2668]], "relaxed_in": "r²SCAN", "starting_structure": "a calculated one from the Alexandria database"}, "ground_state": {"method": "r²SCAN", "program": "dft", "energy_above_hull_meV_per_atom": 85, "magnetic_order": "none"}, "notes_on_the_results": {"notes": ["By Löwdin's projections in the DFT code, Au1's d orbitals hold 9.74 electrons, and dxy + dx²−y² − (dxz + dyz)/2 − dz² is −0.01, with z along the axis of Vzz; Au2's d orbitals hold 9.72 electrons, and dxy + dx²−y² − (dxz + dyz)/2 − dz² is 0.00, with z along the axis of Vzz; Au3's d orbitals hold 9.74 electrons, and dxy + dx²−y² − (dxz + dyz)/2 − dz² is −0.02, with z along the axis of Vzz. These counts move charge from anions to cations, so they compare only between sites with like neighbours, and to about 0.03 electron. A positive imbalance makes Vzz more positive, but uneven p orbitals, which aren't counted, often outweigh it.", "The gradient at Au1, Au2, Au3, Au4 and Au5 is less sure than the known error says. Those of linear gold(I) were 11 to 38% too small, and those of square-planar gold(III) up to 1.9 mm/s off, most of all where the measured one is near zero.", "At Ag and Sn, a coarser mesh of k-points may change the gradient by up to a quarter, or by 0.04 × 10²¹ V/m² where it is small.", "Where the asymmetry is near 1, Vzz's sign and axis say little."]}, "run_times": {"this_property": ["r²SCAN single point with electric field gradients (12 atoms, 840 k-points): 2.0 min on 16 vCPUs (Intel Xeon).", "r²SCAN single point with electric field gradients on a coarser k-mesh as a check (12 atoms, 420 k-points): 51 s on 16 vCPUs (Intel Xeon).", "r²SCAN single point (12 atoms, 420 k-points): 79 s on 16 vCPUs (Intel Xeon).", "Together these used 67 vCPU-minutes."]}}